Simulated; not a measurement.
{"film": "amorphous In–Zn oxide (In:Zn = 1:5)", "defect": "an oxygen vacancy", "method": "Plane-wave PAW DFT in VASP 6.6.1, with the potentials In_d, Ga_d_GW, Zn, O and H, at 450 eV, in a periodic amorphous cell of about 72 metal atoms, made self-consistent at the one k-point (¼, ¼, ¼). Each run begins with a rough one in PBEsol, which in a charged cell gives a BRMIX warning, as it starts from neutral atoms. Every run is a single point at a structure that r²SCAN relaxed in our DFT code, in a cell that a learned potential had quenched. A defect's structure is a minimum from a search about one site. It needn't be the lowest there, nor its charge the stable one. The cell has one defect for about 100 O, and a uniform background cancels any charge. Its O are matched to the perfect film's by the least movement, which also names any vacant site, and a distance from the defect is from the nearest of that site and its H. r²SCAN and LAK are meta-GGAs, and HSE06 is a screened hybrid. A quadrupole coupling, as NMR sees it, is C_Q = eQV_zz/h, where V_zz is the largest principal value in size of the electric field gradient at the nucleus, with the atoms at rest and no spin. η is that tensor's asymmetry, from 0 to 1, and near 1 the sign of C_Q means little. Q is 2.85783 for ²H, −25.58 for ¹⁷O, 772 for ¹¹⁵In, 107 for ⁷¹Ga and 122 for ⁶⁷Zn, in mb (Pyykkö, Mol. Phys. 116, 1328, 2018), the last good to 8%. The cores are frozen, so their polarisation is left out. The atoms described are any H, any hydroxyl's O, the nearest metal to any H on metal and, where electrons are trapped, the nearby metal or pair of metals whose spheres gain most s electrons in r²SCAN. Beside an H, those must also match the metals that hold the electrons in our DFT code. If that leaves no O or no metal, the most changed one is added, which is that within 4 Å whose 1s level the defect moves most, up or down. In, Ga and Zn count as bonded to O within 2.65, 2.35 and 2.5 Å, and to H within 2.45, 2.2 and 2.25, and H to O within 1.3.", "film's_making": "The film is modelled by 6 cubic, periodic and stoichiometric cells of 150 atoms, with no surface and no hydrogen of their own. A learned potential cooled each from a melt, at 30 K/ps from 1,900 to 700 K, at no pressure. Most compositions were cooled more slowly, but those like this one then tend to crystallise. 2 more of this film's cells were dropped for beginning to crystallise. r²SCAN relaxed the cells to zero pressure, though a cube keeps a shear stress of about 1 GPa, and aged them: it put a vacancy (neutral, and +2) or a proton at each O, or a hydride beside each metal atom, relaxed, undid that and relaxed again, and kept any form that was over 0.04 eV lower with no O–O or metal–metal bond. A wider search can still find lower ones. A sputtered or ALD film isn't made so, and its structure may differ.", "known_errors": "Against PySCF's r²SCAN with all electrons in 11 small molecules, the gradients at In, Ga and Zn were on average 10 to 12% too small with the usual potentials, and 2 to 4% with semicore ones, which free the next s and p shells. With either they were about 4% too small at O, and 3% too large at H. In four cells of amorphous InGaZnO₄, semicore potentials raised In's by 10%, Ga's by 9% and Zn's by 4%. No value here is corrected for that. In five defects' cells with the usual potentials, a cutoff of 600 eV or four k-points moved an element's in r²SCAN by under 1% on average. No larger cell was tried, and no second code has repeated a film.", "lab_check": "Against seven measured couplings of Zn, Ga and O in crystalline oxides and hydroxides, r²SCAN's median miss was 20%, which misses our bar of 15%, LAK's 20% and HSE06's 18%. r²SCAN's were 20 to 26% too small at three Ga, 43% at the one Zn, and up to 17% too large at three O. With semicore potentials, which we tried afterwards, its median miss was 18%. We found none at In or H, or in a film.", "series": "Quadrupole couplings: oxygen vacancies in amorphous In–Zn oxide (In:Zn = 1:5)", "cell": {"name": "cell 6, site 72", "atoms_with_no_defect": "In12 Zn60 O78", "side_Å": 12.22, "film's_density_g/cm³": 5.92}, "charge": "+2", "metals_about_the_vacant_site_in_the_perfect_film": "In2Zn2", "atoms_within_4_Å_of_the_defect_or_described_below,_by_their_numbers_in_this_cell,_xyz_in_Å": "the vacant site: 0.00 0.00 0.00; O 137: 1.60 0.73 0.09; In 2: 1.71 -1.30 0.45; Zn 21: -2.06 0.58 0.58; O 144: -1.89 0.62 -1.37; In 8: -0.85 -1.08 -1.99; Zn 30: 0.68 2.31 0.64; O 139: 0.64 -2.30 -1.09; O 91: -1.31 2.34 1.04; O 94: -1.61 -0.01 2.47; O 127: -2.01 -2.20 -0.55; O 109: 0.32 2.79 -1.31; O 85: 1.05 -0.34 -2.92; Zn 15: -0.46 -1.50 2.78; O 108: 1.49 -1.13 2.61; In 5: 1.51 1.61 -2.46; Zn 31: -1.61 2.90 -1.07; Zn 62: -0.34 -3.48 0.15; Zn 52: -0.86 1.70 3.12; Zn 70: 3.62 0.77 -0.20; O 78: 3.47 -1.15 -0.71; O 113: -0.60 -3.29 2.02", "about_this_form": ["This form is a minimum in r²SCAN, but not in HSE06. Relaxing it in HSE06 in our DFT code led to another structure, with a move of 0.6 Å. All values here, HSE06's included, are at r²SCAN's structure.", "The perfect film here is a lower form of the cell, to which the search for this defect led."], "nuclei": [{"nucleus": "¹⁷O of atom 113", "is": "the most changed O within 4 Å", "neighbours_(and_how_many_O_each_metal_has)": "Zn at 1.89 Å (4 O), Zn at 1.95 Å (4 O), Zn at 1.98 Å (4 O), Zn at 2.05 Å (4 O)", "from_the_defect_Å": 3.9, "in_the_perfect_film": "Zn at 1.86 Å (4 O), Zn at 1.90 Å (4 O), Zn at 1.91 Å (5 O)", "moved_from_there_Å": 0.69, "in_the_perfect_film_in_r²SCAN": {"C_Q_MHz": 4.46, "η": 0.24}, "C_Q_MHz": {"r²SCAN": -1.68, "LAK": -1.6, "HSE06": -1.75}, "η": {"r²SCAN": 0.81, "LAK": 0.8, "HSE06": 0.8}}, {"nucleus": "⁶⁷Zn of atom 15", "is": "the most changed metal within 4 Å", "neighbours": "O at 1.91, 1.95, 1.98 and 2.02 Å; nearest metal Zn at 2.66 Å", "from_the_defect_Å": 3.19, "in_the_perfect_film": "O at 1.90, 1.96, 1.96 and 2.01 Å; nearest metal Zn at 2.95 Å", "moved_from_there_Å": 0.15, "in_the_perfect_film_in_r²SCAN": {"C_Q_MHz": 8.8, "η": 0.82}, "C_Q_MHz": {"r²SCAN": 22.7, "LAK": 23.1, "HSE06": 22.8}, "η": {"r²SCAN": 0.57, "LAK": 0.56, "HSE06": 0.59}}], "other_atoms_within_4_Å": {"columns": "the atom (and its neighbours), its distance from the defect in Å, C_Q in MHz in the perfect film in r²SCAN, the same here in r²SCAN, LAK and HSE06, and η here in r²SCAN", "rows": ["O 137 (InZn2, was Zn4) 1.76 4.10 3.11 2.89 3.26 0.90", "In 2 (5 O) 2.20 181 -218 -217 -233 0.91", "Zn 21 (4 O) 2.22 -14.4 32.3 32.9 32.6 0.09", "O 144 (In2Zn2) 2.42 1.73 3.14 3.02 3.27 0.27", "In 8 (5 O, was 6 O) 2.42 255 162 160 170 0.89", "Zn 30 (4 O) 2.49 -21.4 23.9 24.4 24.2 0.51", "O 139 (In2Zn2) 2.63 2.19 2.72 2.62 2.82 0.85", "O 91 (Zn5) 2.87 2.37 -1.94 -1.90 -1.97 0.93", "O 94 (InZn3) 2.95 -2.18 -1.79 -1.74 -1.92 0.34", "O 127 (InZn3) 3.03 3.25 -1.63 -1.58 -1.69 0.81", "O 109 (InZn3) 3.10 -2.90 -3.12 -2.93 -3.33 0.49", "O 85 (In2Zn2) 3.12 -2.15 2.26 2.16 2.38 0.51", "O 108 (In2Zn2) 3.21 4.40 4.67 4.41 4.86 0.54", "In 5 (4 O) 3.31 -123 173 172 180 0.93", "Zn 31 (5 O) 3.49 -20.1 29.9 30.5 30.1 0.79", "Zn 62 (4 O) 3.50 37.7 33.3 33.9 33.8 0.25", "Zn 52 (4 O, was 5 O) 3.66 27.6 21.5 22.1 22.0 0.56", "Zn 70 (4 O) 3.71 22.4 23.7 24.1 24.2 0.76", "O 78 (InZn3) 3.73 -1.26 1.88 1.83 1.80 0.37"]}, "run_times": ["r²SCAN ground state, with core levels and field gradients, in VASP, 2 runs (149 to 150 atoms): 312 to 334 s each on 16 vCPUs (AMD EPYC, Intel Xeon).", "LAK ground state, with core levels and field gradients, in VASP (149 atoms): 725 s on 16 vCPUs (AMD EPYC).", "HSE06 ground state, with core levels and field gradients, in VASP (149 atoms): 2,052 s on 16 vCPUs (AMD EPYC)."]}